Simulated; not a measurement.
{"formula": "Na3AgSn2O6", "space_group": "C2/m", "property": "band gap", "method": {"name": "HSE06, without phonons or spin–orbit coupling, but for the values that name the coupling", "program": "dft", "known_error": "In our tests on 80 compounds of Cu or Ag, HSE06 missed the measured gap by 0.35 eV on average, and was usually too narrow."}, "notes": ["The change that spin–orbit coupling makes to the gap is from HSE06 made self-consistent with it."], "structure": {"cell": {"a": 5.632, "b": 9.703, "c": 5.8, "beta": 109.77}, "sites": [["Na", "2a", 0, 0, 0], ["Na", "4g", 0, 0.346, 0], ["Ag", "2d", 0, 0.5, 0.5], ["Sn", "4h", 0, 0.1677, 0.5], ["O", "4i", 0.1914, 0, 0.7166], ["O", "8j", 0.2327, 0.1914, 0.2848]], "relaxed_in": "r²SCAN", "starting_structure": "a calculated one, made by putting other elements into a structure from the Materials Project or the Crystallography Open Database and relaxing it with the learned potential PET-OMat"}, "values": {"band_gap_eV": 2.38, "gap_type": "direct", "valence_top_at": "Γ", "conduction_bottom_at": "Γ", "least_direct_gap_eV": 2.38, "band_gap_with_spin_orbit_eV": 2.36, "least_direct_gap_with_spin_orbit_eV": 2.36}, "ground_state": {"method": "r²SCAN", "program": "dft", "energy_above_hull_meV_per_atom": 40, "band_gap_eV": 1.27, "band_gap_with_spin_orbit_eV": 1.25, "magnetic_order": "none"}, "run_times": {"this_property": ["HSE06 single point with band energies (12 atoms, 96 k-points, bands at 5 k-points): 33 s on 16 vCPUs (Intel Xeon).", "HSE06 single point (12 atoms, 3×3×3 k-mesh): 6 s on 16 vCPUs (Intel Xeon).", "HSE06+SOC single point (12 atoms, 3×3×3 k-mesh): 45 s on 16 vCPUs (Intel Xeon).", "Together these used 22 vCPU-minutes."]}}